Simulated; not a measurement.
{"formula": "CaY2MgAu4", "space_group": "R-3m", "property": "orbital make-up of the electronic states", "method": {"name": "r²SCAN, with Löwdin's projections of the states", "program": "our DFT code", "known_error": "In our tests on 61 crystals, our DFT code and VASP agreed within 0.05 eV on a centre and 1 point on a share nine times in ten, but another choice of orbitals often changes a share by 10 to 60% of itself, and typically moves a centre by 0.1 eV, or by 0.3 for an early metal's d and 0.7 for a metal's p."}, "notes": ["Our DFT code projects the states on free atoms' orbitals, made orthogonal by Löwdin's method, and our own script averages over energy, so counts and shares are approximate.", "A shell's centre is the mean energy of the middle 80% of its filled states, over all its element's atoms, and its marks are the means around their 10% and 90% points. Its count includes its share of the bonds, so a formally empty shell has one too.", "Energies are from the Fermi level, and states are counted down to −12 eV, or −17 for Y 4d. A shell may have gaps between its marks, so its centre is a mean and needn't be a level. Weight in a distant band can pull a mark far out, and the centre too.", "Densities of states are of both spins, and are converged to about 5%, except beside narrow peaks and in dips. Those at the Fermi level are averaged over about 0.1 eV, so beside a steep edge they take in its tail.", "The empty d shell of Ca is projected on for the shares, and not for the counts.", "The d shells of Ca and Y are wide enough to take in part of the neighbours' states, so their weight in the filled states and at the Fermi level can be too high.", "These states are calculated without spin–orbit coupling, which would split Au 5d."], "caution": "Some of these results are doubtful; see the notes after them.", "values": {"filled_shells": {"Y 4d": {"electrons_per_atom": 2.4, "centre_eV": -2.56, "lower_mark_eV": -5.6, "upper_mark_eV": -0.2}, "Au 5d": {"electrons_per_atom": 9.7, "centre_eV": -4.9, "lower_mark_eV": -5.6, "upper_mark_eV": -4.0}}, "states_at_the_fermi_level_per_eV_per_atom": 0.51, "mean_states_per_eV_per_atom_in_ranges_from_the_fermi_level": {"−1.5 to 0 eV": 0.42, "−0.3 to 0 eV": 0.56, "0 to 0.3 eV": 0.46, "0 to 1.5 eV": 0.46}, "shares_at_the_fermi_level_percent": {"Y 4d": 41, "Ca 3d": 8, "Au 5d": 6, "the rest": 44}, "states_at_the_fermi_level_per_eV_per_atom_of_its_element": {"Ca 3d": 0.34, "Y 4d": 0.83, "Au 5d": 0.065}}, "structure": {"cell": {"a": 4.974, "c": 24.337}, "sites": [["Ca", "3a", 0, 0, 0], ["Y", "6c", 0, 0, 0.2466], ["Mg", "3b", 0, 0, 0.5], ["Au", "6c", 0, 0, 0.1252], ["Au", "6c", 0, 0, 0.3791]], "relaxed_in": "r²SCAN", "starting_structure": "a calculated one from the Alexandria database"}, "ground_state": {"method": "r²SCAN", "program": "our DFT code", "energy_above_hull_meV_per_atom": 29, "magnetic_order": "none"}, "notes_on_the_results": {"notes": ["Within 1.5 eV of the Fermi level the density of states, per eV and atom and averaged over about 0.1 eV, is highest (0.64) at −0.55 eV. Within 1.5 eV of the Fermi level it is lowest (0.18) at the lower end of that range.", "The rest of the states lies in shells that aren't named, such as most elements' outer s, or in no orbital, as between the atoms. At the Fermi level it is so large that the named shells are a poor description. Most metals' empty p shells aren't projected on, so their neighbours' counts and shares take in part of that weight."]}, "run_times": {"this_property": ["Our DFT code, r²SCAN single point with density of states, 2 runs (8 atoms, 9×9×9 k-mesh, 16×16×16 k-mesh for the density of states): 26 to 27 s each on 16 vCPUs (AMD EPYC).", "Of these, the runs added for the analysis of the shells (methods run: r²SCAN) used 6.9 vCPU-minutes.", "Of these, the runs added for the analysis of the Fermi level (methods run: r²SCAN) used 7.2 vCPU-minutes.", "A calculation may also rest on runs that weren't added for it."]}}